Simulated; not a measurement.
{"formula": "Zn2BeCl6", "space_group": "C2/c", "property": "relaxed structure and formation energy", "method": {"name": "r²SCAN+rVV10", "program": "dft"}, "notes": ["A learned potential took the relaxation's first steps, and DFT finished it. No distortion of lower symmetry was looked for, except any that an order of spins or orbitals brings, so the crystal may be unstable against one.", "The hull is built from a list of measured and predicted phases of these elements, in the same method. Most of those were relaxed by a learned potential and then loosely by DFT, which in a few left the potential's cell as it was.", "A label such as Cl1 counts that element's sites, in the structure's order.", "The formation energy is relative to hcp Zn, hcp Be and Cl₂ molecules.", "Our list of phases has no other structure of this formula, so none was compared.", "The gap of a halide in r²SCAN+rVV10 is typically 25 to 35% too narrow, by our tests."], "caution": "Some of these results are doubtful; see the notes after them.", "structure": {"cell": {"a": 12.278, "b": 12.932, "c": 5.98, "beta": 115.28}, "sites": [["Zn", "8f", 0.2112, 0.0858, 0.3943], ["Be", "4e", 0, 0.3029, 0.25], ["Cl", "8f", 0.0957, 0.3925, 0.5509], ["Cl", "8f", 0.1104, 0.2203, 0.1459], ["Cl", "8f", 0.1591, 0.0734, 0.7115]], "relaxed_in": "r²SCAN+rVV10", "before_relaxation": {"source": "a calculated one from the Alexandria database", "space_group": "C2/c", "cell": {"a": 12.767, "b": 13.412, "c": 6.362, "beta": 115.4}, "sites": [["Zn", "8f", 0.2301, 0.0831, 0.4169], ["Be", "4e", 0, 0.2793, 0.25], ["Cl", "8f", 0.0876, 0.3674, 0.5342], ["Cl", "8f", 0.1058, 0.1966, 0.1547], ["Cl", "8f", 0.1994, 0.0724, 0.7439]]}}, "values": {"formation_energy_eV_per_atom": -1.5, "energy_above_hull_meV_per_atom": 19, "cohesive_energy_eV_per_atom": 3.18, "band_gap_eV": 5.12, "gap_is_direct": false, "least_direct_gap_eV": 5.18, "density_g_per_cm3": 2.73, "volume_Å3_per_atom": 23.85, "magnetic_order": "none", "dimensions_of_bonding": 3, "is_polar": false, "nearest_neighbours_Å": {"Be–Cl": 2.02, "Zn–Cl": 2.25}, "neighbours": {"Zn": "4 Cl at 2.25 to 2.29 Å [ZnCl₄ tetrahedron, angles 103 to 123°]", "Be": "4 Cl (2 at 2.02 and 2 at 2.04 Å) [BeCl₄ tetrahedron, angles 104 to 116°]", "Cl1": "1 Be at 2.04 Å and 1 Zn at 2.27 Å", "Cl2": "1 Be at 2.02 Å and 1 Zn at 2.28 Å", "Cl3": "2 Zn at 2.25 and 2.29 Å (110° apart)"}, "shortest_distances_of_other_pairs_Å": {"Zn–Be": 3.57, "Zn–Zn": 3.72}, "lowest_mixture_of_other_formulas": [{"formula": "ZnCl2", "space_group": "P4_2/nmc", "share_of_atoms": 0.667, "formation_energy_eV_per_atom": -1.424, "structure_is_from": "the Materials Project"}, {"formula": "BeCl2", "space_group": "I4_1/acd", "share_of_atoms": 0.333, "formation_energy_eV_per_atom": -1.707, "structure_is_from": "the Materials Project"}], "energy_above_that_mixture_meV_per_atom": 19}, "notes_on_the_results": {"notes": ["The crystal's relaxation moved far from the starting structure.", "Through its 4 Cl, Zn shares corners with 2 Zn (Zn–Cl–Zn 110°) and 2 Be. Through its 4 Cl, Be shares corners with 4 Zn.", "No moments survive from a start with parallel spins.", "The band gap is indirect, from the zone-boundary point k = (0, 1, 0) to Γ. The least direct gap lies at Γ. Here k is in the reciprocal axes of the conventional cell."], "on_the_method": {"known_error": "On compounds with a large volume per atom in our tests, it missed measured formation enthalpies by 0.06 eV per atom and volumes by 1.7% on average. Its competing phases and elements may have used any of our builds. Put on one zero, their energies agreed within 0.13 meV per atom in nine of ten, but about one magnetic run in fifty ended in another state."}}, "run_times": {"relaxation_and_ground_state": ["The learned potential PET-MAD, first guess at the structure, which DFT may not use (18 atoms): 20 s on 4 vCPUs (Intel Xeon).", "r²SCAN+rVV10 single point, 2 runs (18 atoms): 9 s (24 k-points, spin-polarised) and 12 s (90 k-points) on 16 vCPUs (Intel Xeon).", "r²SCAN+rVV10 relaxation (18 atoms, 24 k-points, 8 steps): 13 s on 16 vCPUs (Intel Xeon).", "r²SCAN+rVV10 single point with band energies, 2 runs (18 atoms, 24 k-points): 8 s (bands at 10 k-points) and 14 s (bands at 65 k-points) on 16 vCPUs (Intel Xeon).", "Together these used 16 vCPU-minutes."]}}